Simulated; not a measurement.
{"formula": "CaAg2PuS4", "space_group": "I-4m2", "property": "electric field gradients and quadrupole couplings", "method": {"name": "r²SCAN", "program": "dft", "known_error": "In our tests on 74 crystals, none a known magnet or with a U, 83 quadrupole couplings lay typically 10% from the measured ones, but small ones can be far off, and in four salts with nearly degenerate d orbitals Fe's Mössbauer splittings were mostly 1.6 to 3 times too large."}, "notes": ["The gradients are for atoms at rest. Vzz is the tensor's principal value of largest size. A coupling is the size of eQVzz/h, for the isotope's tabulated quadrupole moment Q (Stone, IAEA, INDC(NDS)-0833, 2021). A site's number counts its element's sites in the structure's order.", "Spin–orbit coupling is left out, which can move the gradients at and beside Pu. In our tests it moved some heavy elements' by next to nothing, and Bi's in Bi₂Se₃ by over half.", "The remaining notes are on the crystal's structure and ground state.", "A partly filled 5f shell has several states in r²SCAN, and a calculation can end in one that is up to 0.1 eV per atom above the lowest, with another gap and another ranking of the magnetic orders.", "r²SCAN puts the filled 5f levels of plutonium too high and the empty ones too low, which can close a gap, and then makes its magnetic order unreliable.", "r²SCAN can give a metal moments that are too large, or that the real one lacks, and can choose the wrong order."], "caution": "Some of these results are doubtful; see the notes after them.", "values": {"sites": {"Ag1": {"Vzz_1e21_V_per_m2": 3.23, "asymmetry": 0.12}, "Ag2": {"Vzz_1e21_V_per_m2": 3.26, "asymmetry": 0.13}, "Ca": {"Vzz_1e21_V_per_m2": 1.32, "asymmetry": 0.02, "isotope": "43Ca", "quadrupole_coupling_size_MHz": 1.31, "highest_NQR_line_MHz": 0.28}, "Pu": {"Vzz_1e21_V_per_m2": null}, "S1": {"Vzz_1e21_V_per_m2": 6.95, "asymmetry": 0.12, "Vzz_axis": "towards a neighbouring Ag", "isotope": "33S", "quadrupole_coupling_size_MHz": 11.7, "highest_NQR_line_MHz": 5.84}, "S2": {"Vzz_1e21_V_per_m2": 7.31, "asymmetry": 0.68, "Vzz_axis": "at right angles to c (towards a neighbouring Ag)", "isotope": "33S", "quadrupole_coupling_size_MHz": 12.3, "highest_NQR_line_MHz": 6.59}}}, "structure": {"cell": {"a": 5.456, "c": 11.703}, "sites": [["Ag", "2a", 0, 0, 0], ["Ag", "2c", 0, 0.5, 0.25], ["Ca", "2b", 0, 0, 0.5], ["Pu", "2d", 0, 0.5, 0.75], ["S", "4e", 0, 0, 0.2576], ["S", "4f", 0, 0.5, 0.5178]], "relaxed_in": "r²SCAN", "starting_structure": "a calculated one from the Alexandria database"}, "ground_state": {"method": "r²SCAN", "program": "dft", "energy_above_hull_meV_per_atom": 33, "magnetic_order": "ferromagnetic", "kind_of_order_is_decided_in_this_method": false}, "notes_on_the_results": {"notes": ["In 10²¹ V/m², Vzz comes out as −11.9 (asymmetry 0.07) at Pu. That isn't given as a value, since the f shell may be partly filled, and this calculation can't be relied on for which of its orbitals are filled.", "By Löwdin's projections, S1's p orbital along the axis of Vzz holds 1.53 electrons, and the two across it 1.59 each on average; S2's p orbital along the axis of Vzz holds 1.55 electrons, and the two across it 1.63 each on average. These counts move charge from anions to cations, so they compare only between sites with like neighbours, and to about 0.03 electron. In our tests an imbalance of under 0.2 electron followed the gradient poorly.", "At Ag1, Ag2 and Ca, a coarser mesh of k-points may change the gradient by up to a quarter, or by 0.04 × 10²¹ V/m² where it is small.", "The gradients are those of the magnetic state, whose order, uneven filling of the orbitals or slight distortion can give a site a gradient or an asymmetry that the structure's symmetry forbids. Where it makes a site's atoms differ, the largest is given. Vzz runs from +6.92 to +7.31 at S2. An NQR line leaves out the hyperfine field of that order, which would split it.", "The remaining notes are on the crystal's structure and ground state.", "The ground state's moments on plutonium are the spins alone, without the orbital moments that spin–orbit coupling brings. The real moments on plutonium, and their order, may be quite different, or they may vanish.", "The magnetic order is undecided, since the lowest states are too close to rank with confidence.", "A distortion to a lower symmetry strains the crystal by up to 0.8% and shifts atoms by up to 0.05 Å, which is averaged out in the structure that is given."]}, "run_times": {"this_property": ["r²SCAN single point with electric field gradients, 2 runs (16 atoms, spin-polarised): 2.9 min (280 k-points) and 7.6 min (648 k-points) on 16 vCPUs (Intel Xeon).", "r²SCAN single point (16 atoms, 280 k-points, spin-polarised): 4.6 min on 16 vCPUs (Intel Xeon).", "Together these used 4.0 vCPU-hours."]}}